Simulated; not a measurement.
{"formula": "CaYNi2", "space_group": "R3m", "property": "magnetic ground state among collinear orders", "method": {"name": "r²SCAN+rVV10", "program": "dft", "known_error": "On metals of V to Ni other than oxides and halides in our tests, it told rightly whether a magnet has a net moment or is an antiferromagnet in 82 of 96, made strong magnets' net moments 14% too large on average, and gave moments to 13 of 22 that have no magnetic order. Its competing phases and elements may have used any of our builds. Put on one zero, their energies agreed within 0.13 meV per atom in nine of ten, but about one magnetic run in fifty ended in another state."}, "notes": ["The moments are spins alone, and a site's is that within a sphere whose radius is about 0.4 of its atom's shortest bond.", "A label such as Ni1 counts that element's sites, in the structure's order.", "The polarisation is averaged over about 0.1 eV.", "Moments that are too large can reverse the polarisation's sign, as they do in iron.", "In our tests, without rVV10, r²SCAN made most magnetic metals' net moments too large, a few by over half. A weak moment can be several times too large, and even a large one may not be real."], "caution": "Some of these results are doubtful; see the notes after them.", "values": {"magnetic_order": "ferromagnetic", "kind_of_order_is_decided_in_this_method": false, "net_moment_μB_per_formula_unit": 0.58, "magnetisation_T": 0.072, "site_moments_μB": {"Y": -0.03, "Ni1": 0.37, "Ni2": 0.37}, "spin_polarisation_at_fermi_level_percent": 15, "list_of_orders": [{"order": "parallel spins", "energy_meV_per_magnetic_atom": 0}, {"order": "spins opposed in all of the Ni1–Ni2 pairs at 7.03 Å", "energy_meV_per_magnetic_atom": 0.1}, {"order": "no moments", "energy_meV_per_magnetic_atom": 12.4}]}, "structure": {"cell": {"a": 3.94, "c": 21.07}, "sites": [["Ca", "3a", 0, 0, 0], ["Y", "3a", 0, 0, 0.1736], ["Ni", "3a", 0, 0, 0.4267], ["Ni", "3a", 0, 0, 0.7609]], "relaxed_in": "r²SCAN+rVV10", "starting_structure": "a calculated one from the Alexandria database"}, "ground_state": {"method": "r²SCAN+rVV10", "program": "dft", "energy_above_hull_meV_per_atom": 98}, "notes_on_the_results": {"notes": ["By their coarse meshes of k-points, the list's energies can be several meV off.", "The magnetic order is undecided, since the lowest states are too close to rank with confidence. One of them has opposed spins and no net moment, and the values are for another. DFT often gives a metal weak moments that the real one lacks, so this one's may not be real.", "This is the lowest state found from ten collinear starts. The list's distances and energies, per Ni, are from rougher runs with fewer k-points, on the structure relaxed from parallel spins. With the full k-points, and relaxed only where that promised a gain, the best other state lies 0.7 meV per Ni higher."]}}